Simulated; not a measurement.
{"material": "amorphous Zr₃₆Al₃₄Hf₃₀ oxide", "family": "amorphous high-κ oxides", "design": {"base": "Zr", "second": "Al", "second_percent": 34, "third": "Hf", "third_percent": 30, "fourth": null, "fourth_percent": 0, "nitrogen": 0}, "nominal_atomic_percent": {"Al": 12.01, "Hf": 10.6, "O": 64.66, "Zr": 12.72}, "method": "One cell of this glass, which learned potentials quenched from the melt and DFT then relaxed. One cell's values scatter about the glass's. Springs kept the hot anions from pairing. So fast a quench leaves more disorder than a real glass has, and the composition may really crystallise or unmix. VASP then calculated the cells in r²SCAN+rVV10 at one k-point, without spin. A cell counts as relaxed if no force is over 0.15 eV/Å. A learned potential proposes how the ions follow a strain or a field, and directions in which it slides are pinned. That can leave one cell's modulus a fifth too high. The moduli are Voigt's averages, an upper bound. Neighbours are counted within 1.32 times the cation's usual distance to its three nearest anions, and their means are over the cations. The mean bond length averages each kind of bond's median. The formation energy is from the elements' crystals and molecules, whose runs had their own cutoff and k-meshes, with no correction. The electrons' responses are plain r²SCAN's. The spectrum is of independent electrons on a finer mesh, with the empty bands raised by HSE06's shift. Tauc's line is fitted where α is 30,000 to 200,000 per cm, and no gap is given where it ends well below the cells' lowest transitions. The index is at 633 nm, from ε∞ in a finite field, with that spectrum's dispersion.", "check_against_measurements": {"summary": "Against measurements on dense films and bulk glasses of oxides and oxynitrides, this method's mean error, and its root-mean-square error in a change, were: density 1% low and 5% (45 cases); Young's modulus 18% low and 21% (29 cases); index 1% high and 3% (34 cases); dielectric constant κ 3% low and 37% (76 cases); Tauc gap 13% low and 23% (31 cases, and 1 with no value). Over amorphous materials of all sorts, they were 1% high and 2% for 50 bond lengths, and 1% high and 13% for 53 coordination numbers. No formation energy or thermal conductivity was compared.", "properties": {"density": {"bar": "met", "least_change_taken_as_resolved": "12%"}, "Young's modulus": {"bar": "missed, with an error in a change of 21% (23% among films), against a bar of 11% and 64% for predicting no change", "least_change_taken_as_resolved": "26%"}, "refractive index": {"bar": "missed, with an error in a change of 4.1% among films, against a bar of 3.5% and 19% for predicting no change", "least_change_taken_as_resolved": "7%"}, "dielectric constant κ": {"bar": "missed, with an error in a change of 37% (45% among films), against a bar of 15% and 90% for predicting no change", "least_change_taken_as_resolved": "57%"}, "Tauc gap": {"bar": "missed, with an error in a change of 23%, against a bar of 9% and 39% for predicting no change", "least_change_taken_as_resolved": "26%"}, "mean bond length": {"bar": "missed, with an error in a change of 2.7% among films, against a bar of 2% and 22% for predicting no change", "least_change_taken_as_resolved": "4%"}, "mean coordination number": {"bar": "missed, with an error in a change of 13% (15% among films), against a bar of 10% and 69% for predicting no change", "least_change_taken_as_resolved": "17%"}}}, "known_limit": "In the comparison with measurements, five of nine films with much La or Zr had a calculated κ of 1.6 to 1.8 times the measured one, though two of LaLuO₃ had a third too little. So a rise in κ that comes from adding either may not be real.", "atoms_in_the_cell": {"Al": 12, "Hf": 10, "O": 64, "Zr": 13}, "density_g_per_cm3": 6.066, "youngs_modulus_gpa": 131.6, "mean_coordination": 5.657, "mean_bond_length_angstrom": 2.032, "formation_energy_ev_per_atom": -3.514, "static_dielectric_constant": 16.553, "refractive_index": 2.013, "tauc_gap_ev": 5.4, "bulk_modulus_gpa": 110.806, "shear_modulus_gpa": 50.535, "electronic_dielectric_constant": 3.938, "hse06_gap_between_levels_at_gamma_ev": 5.335, "failures": [], "structure_from_the_learned_potential": {"cubic_cell_side_angstrom": 10.582, "positions_angstrom": {"Al": [[0.542, 6.134, 4.768], [8.312, 3.254, 10.56], [0.704, 4.175, 0.297], [0.534, 6.704, 2.003], [3.207, 4.555, 6.22], [3.03, 9.49, 7.148], [5.117, 1.257, 6.561], [0.468, 9.227, 4.802], [0.672, 3.906, 7.863], [9.318, 4.249, 2.669], [7.469, 2.09, 4.13], [9.649, 1.079, 3.1]], "Hf": [[4.295, 0.495, 3.707], [4.193, 9.927, 0.663], [3.099, 1.934, 9.317], [0.457, 10.129, 8.192], [3.647, 5.559, 0.758], [4.077, 7.23, 8.675], [7.68, 10.112, 5.082], [8.68, 0.363, 10.403], [8.788, 7.669, 7.06], [3.139, 7.892, 3.026]], "O": [[7.826, 5.164, 2.819], [9.132, 2.148, 9.459], [4.529, 2.472, 7.823], [2.098, 3.316, 6.96], [1.617, 9.91, 6.008], [3.643, 2.159, 2.695], [7.064, 8.778, 6.59], [4.638, 10.227, 7.133], [4.445, 9.094, 9.458], [0.056, 1.231, 7.132], [8.87, 10.392, 8.346], [7.196, 3.423, 7.676], [2.418, 0.459, 0.18], [4.143, 4.009, 4.8], [9.679, 3.764, 0.991], [7.294, 4.566, 10.061], [6.719, 0.885, 7.404], [1.351, 8.221, 1.467], [5.155, 5.899, 9.897], [5.371, 0.329, 1.992], [4.742, 4.495, 2.076], [8.551, 1.33, 5.498], [10.582, 9.821, 10.148], [1.213, 7.726, 4.239], [9.383, 9.037, 5.365], [3.578, 1.322, 5.476], [6.839, 6.188, 5.012], [2.614, 6.323, 9.765], [4.155, 9.119, 4.417], [7.672, 6.01, 7.624], [6.363, 2.802, 2.936], [0.392, 10.545, 3.588], [5.994, 0.916, 4.901], [0.011, 8.311, 7.504], [2.148, 8.591, 8.522], [7.03, 3.556, 5.117], [1.977, 5.257, 5.177], [9.739, 3.623, 6.984], [6.758, 8.665, 3.964], [7.085, 7.322, 1.107], [1.337, 2.623, 4.196], [4.111, 7.774, 1.277], [2.147, 3.953, 1.25], [9.078, 7.378, 9.206], [0.313, 5.932, 0.386], [0.099, 5.263, 3.215], [9.623, 7.573, 2.532], [9.133, 2.732, 3.475], [4.311, 5.276, 7.435], [3.875, 7.852, 6.747], [4.587, 6.615, 3.894], [9.611, 6.261, 5.714], [7.28, 1.969, 0.559], [0.643, 5.63, 8.073], [2.944, 9.955, 2.434], [1.217, 3.24, 9.446], [8.042, 0.416, 3.285], [4.278, 3.542, 10.237], [6.176, 7.698, 8.591], [7.034, 9.894, 10.298], [9.971, 0.844, 1.393], [2.348, 0.586, 8.014], [4.738, 1.063, 10.188], [2.375, 6.069, 2.408]], "Zr": [[8.175, 4.732, 6.267], [2.561, 3.907, 3.307], [5.85, 4.678, 3.831], [8.584, 1.796, 7.47], [6.213, 9.744, 8.475], [5.42, 7.746, 5.336], [1.049, 10.172, 1.396], [5.322, 2.37, 1.283], [5.547, 4.114, 8.645], [7.311, 6.629, 9.878], [7.791, 7.223, 2.899], [1.629, 1.581, 5.858], [0.69, 7.137, 9.238]]}}, "structure_relaxed_by_dft": {"cubic_cell_side_angstrom": 10.573, "positions_angstrom": {"Al": [[0.546, 6.125, 4.771], [8.298, 3.24, 10.562], [0.688, 4.165, 0.295], [0.545, 6.704, 1.999], [3.211, 4.541, 6.211], [3.03, 9.489, 7.149], [5.111, 1.261, 6.532], [0.465, 9.211, 4.807], [0.674, 3.904, 7.846], [9.31, 4.259, 2.674], [7.468, 2.09, 4.12], [9.647, 1.076, 3.12]], "Hf": [[4.277, 0.493, 3.697], [4.218, 9.918, 0.653], [3.086, 1.928, 9.321], [0.469, 10.114, 8.21], [3.634, 5.488, 0.721], [4.064, 7.236, 8.674], [7.663, 10.129, 5.126], [8.665, 0.348, 10.412], [8.781, 7.657, 7.054], [3.149, 7.887, 2.993]], "O": [[7.833, 5.187, 2.837], [9.126, 2.136, 9.467], [4.538, 2.459, 7.81], [2.099, 3.308, 6.946], [1.614, 9.896, 6.009], [3.648, 2.164, 2.685], [7.053, 8.753, 6.6], [4.644, 10.216, 7.092], [4.412, 9.125, 9.411], [0.069, 1.233, 7.153], [8.865, 10.384, 8.359], [7.191, 3.403, 7.665], [2.417, 0.464, 0.159], [4.147, 3.998, 4.795], [9.658, 3.765, 0.994], [7.268, 4.543, 10.063], [6.741, 0.851, 7.325], [1.372, 8.215, 1.482], [5.144, 5.881, 9.885], [5.375, 0.344, 1.999], [4.728, 4.48, 2.073], [8.579, 1.342, 5.487], [10.568, 9.787, 10.162], [1.214, 7.712, 4.236], [9.37, 9.034, 5.383], [3.568, 1.324, 5.464], [6.829, 6.18, 5.039], [2.603, 6.325, 9.763], [4.146, 9.109, 4.403], [7.662, 5.997, 7.639], [6.385, 2.822, 2.917], [0.399, 10.531, 3.601], [5.985, 0.94, 4.875], [0.004, 8.308, 7.515], [2.135, 8.587, 8.521], [7.015, 3.55, 5.112], [1.981, 5.242, 5.165], [9.733, 3.617, 6.977], [6.757, 8.672, 3.996], [7.078, 7.316, 1.118], [1.334, 2.609, 4.179], [4.134, 7.823, 1.26], [2.131, 3.931, 1.241], [9.053, 7.375, 9.201], [0.311, 5.923, 0.39], [0.113, 5.265, 3.209], [9.627, 7.587, 2.52], [9.124, 2.735, 3.463], [4.303, 5.272, 7.423], [3.858, 7.846, 6.747], [4.601, 6.609, 3.869], [9.603, 6.25, 5.706], [7.275, 1.948, 0.557], [0.635, 5.626, 8.061], [2.949, 9.967, 2.418], [1.207, 3.237, 9.431], [8.04, 0.406, 3.304], [4.237, 3.547, 10.221], [6.143, 7.691, 8.6], [6.995, 9.893, 10.291], [9.96, 0.84, 1.406], [2.361, 0.579, 8.001], [4.742, 1.079, 10.17], [2.39, 6.059, 2.383]], "Zr": [[8.156, 4.726, 6.265], [2.562, 3.91, 3.303], [5.85, 4.68, 3.822], [8.597, 1.793, 7.47], [6.203, 9.738, 8.454], [5.408, 7.737, 5.334], [1.053, 10.169, 1.395], [5.323, 2.371, 1.283], [5.543, 4.104, 8.622], [7.289, 6.614, 9.876], [7.794, 7.248, 2.911], [1.615, 1.569, 5.848], [0.678, 7.135, 9.236]]}}, "run_times": ["melt and quench on the learned potential PET-MAD-S 1.6 (with VASP's single points, to correct its pressure), 6 runs (99 to 102 atoms): 4,374 to 6,365 s each on 4 vCPUs (Intel Xeon).", "r²SCAN+rVV10 relaxation in VASP, 6 runs (99 to 102 atoms): 339 to 1,924 s each on 16 vCPUs (AMD EPYC, Intel Xeon).", "r²SCAN response to a field in VASP, 4 runs (99 to 102 atoms): 1,409 to 1,954 s each on 16 vCPUs (AMD EPYC).", "r²SCAN+rVV10 force constants in VASP, 4 runs (99 to 102 atoms): 483 to 690 s each on 16 vCPUs (AMD EPYC, Intel Xeon).", "r²SCAN+rVV10 elastic constants in VASP, 6 runs (99 to 102 atoms): 685 to 1,039 s each on 16 vCPUs (AMD EPYC, Intel Xeon).", "HSE06 levels in VASP, 4 runs (99 to 102 atoms): 132 to 243 s each on 16 vCPUs (AMD EPYC, Intel Xeon).", "r²SCAN optical spectrum in VASP, 4 runs (99 to 102 atoms): 640 to 1,505 s each on 16 vCPUs (AMD EPYC, Intel Xeon)."]}